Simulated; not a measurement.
{"title": "Dissociative adsorption, on bare Cu(100): N₂H₄ dissociates at its N–N bond", "sort": "dissociative adsorption", "process": "Steps of this sort occur in chemical vapour and atomic layer deposition. These molecules and this surface are one of many combinations that were calculated for comparison, and need not be a working process.", "equation": "N₂H₄ → NH₂* + NH₂*", "notation": "A star marks what is bound to the surface.", "surface": "bare Cu(100)", "molecules": ["N₂H₄, hydrazine"], "series": [{"series": "on several surfaces: N₂H₄ dissociates at its N–N bond", "what_changes": "the surface", "here": "bare Cu(100)"}], "method": {"slab": "The slab was cut from the bulk crystal, with 4 atomic layers. The lowest 2 are held at the bulk's places. The cell has r²SCAN+rVV10's own lattice constants. For this record DFT relaxed all but the 32 held atoms of the slab's 64 (Cu₆₄), in a periodic cell of 10.07 by 10.07 Å at 90° (1.01 nm²) that is 20 Å high.", "dft": "Plane-wave PAW DFT in our DFT code, with a cutoff of 510 eV (around which the plane waves fade out), a 4×4 mesh of k-points shifted from Γ by 0.5 and 0.5 of a step, Gaussian smearing of 0.2 eV and a dipole correction. Each gas is one molecule in a box, at the same cutoff. Structures were converged on r²SCAN+rVV10's own forces, to 0.03 eV/Å unless a doubt says otherwise, by our optimiser, in which a learned potential only chooses the next point. Each energy is then a single point with a search for lower electronic states, magnetic ones included. The values in rev-vdW-DF2 and RPBE are such single points on r²SCAN+rVV10's structures, and not those methods' own minima or saddles. RPBE has no dispersion term, so can put a state that dispersion binds, as it does a large adsorbed molecule, far too high.", "search": "Paths were searched with the potential PET-MAD (PET-MAD-S 1.6, learned from r²SCAN without spin), with D3(BJ) added. From 3 choices of reacting atoms it relaxed 202 poses with the bonds half made, tried to climb from 16 of them to saddles, and drove the bonds from 20 other starts, and found 34 paths, repeats included. The choices were of these sorts: over one Cu atom; with the molecule's N brought to a Cu atom bonded to eight Cu, and its N to a Cu atom bonded to eight Cu. A second learned potential made 135 further searches for saddles and relaxed 200 poses of the adsorbed gas. The path that is given began as the second potential's proposal. 7 of the lowest paths were then tried in DFT. The record gives one that runs downhill from the gas if there is one, and otherwise the lowest, preferring those without side reactions. Each saddle has a negative curvature in DFT, and was followed down on both sides. A lower path, or another reaction altogether, may exist. Any barrier between the gas and the path's start wasn't searched for in DFT.", "zero_point_terms": "They are harmonic, from the vibrations of 8 atoms at and around the reacting bonds, with all the others held. Each is for r²SCAN+rVV10's own states, and needn't suit a method whose value is between others.", "warnings": "The optimiser's points go through the program's interface for dynamics, which can warn of a trajectory's energy whenever the search jumps to an unrelated structure. A real change of electronic state at a given structure shows against its single point, and is then listed as a doubt."}, "known_errors": ["This sort of step missed our check against measurements. Against 10 barriers from the gas to the dissociation of H₂, CH₄ and NH₃ on elemental metals, derived from experiments, r²SCAN+rVV10 was off by 0.34 eV on average (55% of their mean size), and too low in 9. Of 24 differences over 0.3 eV between those cases, r²SCAN+rVV10 had the right sign in 24, and was off by 0.26 eV (35%) on average. Most of the references are for a rigid face, where ours relaxes. That of H₂ on Ru is on the way in from the gas, where ours is a later saddle. No precursor was checked.", "In 97 random steps of this kind, searched with one potential, a second search with twice the tries found a path more than 0.1 eV lower, or one with no barrier, in 16, where barriers averaged 0.9 eV. Three slower ones hadn't ended, and neither search can find a mechanism that wasn't among its routes.", "On our structures, mostly of non-metals, VASP's single points repeated 133 of r²SCAN+rVV10's barriers to 0.008 eV on average (1% of their mean size), and 159 reaction energies to 0.012 eV (1%). A finer k-mesh moved such values by under 0.01 eV on average (under 1%), and by 0.17 eV at most.", "Energies are electronic ones, extrapolated to no smearing, with no zero-point, thermal or entropy terms and no spin–orbit coupling. They hold for this slab and coverage, and the slab's size wasn't varied for this case."], "reacting_bonds": {"site_and_mechanism": "with the molecule's N brought to a Cu atom bonded to eight Cu, and its N to a Cu atom bonded to eight Cu", "bonds_to_break": ["N65–N66"], "pairs_that_the_search_drew_together": ["N65–Cu64", "N66–Cu52"]}, "outcome": "One saddle was found on the path.", "values": [{"quantity": "barrier", "definition": "The energy of the saddle less that of the path's start.", "eV": {"r²SCAN+rVV10": 0.86, "rev-vdW-DF2": 0.8, "RPBE": 0.77}, "agreement": "The slab's 2 methods with dispersion span 0.06 eV, or 7% of r²SCAN+rVV10's value.", "zero_point_term_to_add_eV": {"r²SCAN+rVV10": -0.16}}, {"quantity": "saddle's energy from the gas", "definition": "The energy of the saddle less that of the reactants apart. It's negative where the saddle lies below the gas's level.", "eV": {"r²SCAN+rVV10": -0.36, "rev-vdW-DF2": -0.18, "RPBE": 0.56}, "agreement": "The slab's 2 methods with dispersion agree on the sign, and span 0.18 eV, or 50% of r²SCAN+rVV10's value. RPBE, without dispersion, has the opposite sign to r²SCAN+rVV10.", "zero_point_term_to_add_eV": {"r²SCAN+rVV10": -0.09}}, {"quantity": "reverse barrier", "definition": "The energy of the saddle less that of the path's end.", "eV": {"r²SCAN+rVV10": 2.45, "rev-vdW-DF2": 2.14, "RPBE": 2.04}, "agreement": "The slab's 2 methods with dispersion span 0.31 eV, or 13% of r²SCAN+rVV10's value.", "zero_point_term_to_add_eV": {"r²SCAN+rVV10": -0.05}}, {"quantity": "adsorption energy", "definition": "The energy of the path's start less that of the reactants apart. It's negative where the gas binds, before it reacts. Only places near the reacting sites were searched.", "eV": {"r²SCAN+rVV10": -1.22, "rev-vdW-DF2": -0.98, "RPBE": -0.2}, "agreement": "The slab's 2 methods with dispersion agree on the sign, and span 0.24 eV, or 20% of r²SCAN+rVV10's value. RPBE, without dispersion, has the same sign as r²SCAN+rVV10.", "zero_point_term_to_add_eV": {"r²SCAN+rVV10": 0.07}}, {"quantity": "reaction energy", "definition": "The energy of the path's end less that of the reactants apart. It's negative where the step releases energy. The product is the minimum in which this path ends, and may not be the lowest.", "eV": {"r²SCAN+rVV10": -2.81, "rev-vdW-DF2": -2.32, "RPBE": -1.48}, "agreement": "The slab's 2 methods with dispersion agree on the sign, and span 0.49 eV, or 17% of r²SCAN+rVV10's value. RPBE, without dispersion, has the same sign as r²SCAN+rVV10.", "zero_point_term_to_add_eV": {"r²SCAN+rVV10": -0.04}}], "rate_constants": {"about": "log₁₀ of rates in s⁻¹ over one saddle at one site, by harmonic transition-state theory. Each takes its method's energies, and r²SCAN+rVV10's quantum vibrations of the atoms that the zero-point terms cover, with those under 50 cm⁻¹ raised to that. The spread is that of the methods with dispersion. It isn't the whole error, since tunnelling, other paths, anharmonic motion and the other atoms' entropy are left out. None is given where a barrier is too low for the theory, or from a molecule that the method binds by under 3kT. They haven't been checked against measurements, and aren't rates of growth or etching.", "tables": [{"of": "From the gas over the saddle. It's for a free site and an ideal gas at 1 Torr, and holds while adsorbed molecules mostly desorb again. None is given where they would mostly fill the site.", "rates": [{"celsius": 200, "log10_per_second": {"r²SCAN+rVV10": null, "rev-vdW-DF2": 4.7, "RPBE": -3.1}}, {"celsius": 300, "log10_per_second": {"r²SCAN+rVV10": null, "rev-vdW-DF2": 4.4, "RPBE": -2.1}}, {"celsius": 400, "log10_per_second": {"r²SCAN+rVV10": null, "rev-vdW-DF2": 4.2, "RPBE": -1.4}}]}, {"of": "From the path's start over the saddle. The molecule can desorb instead, so this doesn't rank gases by how readily they react.", "rates": [{"celsius": 100, "log10_per_second": {"r²SCAN+rVV10": 3.8, "rev-vdW-DF2": 4.6, "RPBE": 5.1}, "spread_in_decades": 0.8}, {"celsius": 200, "log10_per_second": {"r²SCAN+rVV10": 6.0, "rev-vdW-DF2": 6.6, "RPBE": 7.0}, "spread_in_decades": 0.6}, {"celsius": 300, "log10_per_second": {"r²SCAN+rVV10": 7.4, "rev-vdW-DF2": 7.9, "RPBE": null}, "spread_in_decades": 0.5}, {"celsius": 400, "log10_per_second": {"r²SCAN+rVV10": 8.4, "rev-vdW-DF2": 8.8, "RPBE": null}, "spread_in_decades": 0.4}]}, {"of": "Backwards from the path's end over the saddle.", "rates": [{"celsius": 100, "log10_per_second": {"r²SCAN+rVV10": -18.8, "rev-vdW-DF2": -14.8, "RPBE": -13.4}, "spread_in_decades": 4.0}, {"celsius": 200, "log10_per_second": {"r²SCAN+rVV10": -11.9, "rev-vdW-DF2": -8.7, "RPBE": -7.6}, "spread_in_decades": 3.2}, {"celsius": 300, "log10_per_second": {"r²SCAN+rVV10": -7.4, "rev-vdW-DF2": -4.7, "RPBE": -3.8}, "spread_in_decades": 2.7}, {"celsius": 400, "log10_per_second": {"r²SCAN+rVV10": -4.2, "rev-vdW-DF2": -1.9, "RPBE": -1.2}, "spread_in_decades": 2.3}]}]}, "notes": ["A separate search over sites and conformers found no product of this equation alone that lies more than 0.05 eV below this path's."], "states": {"about": "All of these are r²SCAN+rVV10's, unless a key names another method. An atom's number is its place in the cell, and a bonded neighbour is any atom within about 1.3 times the sum of the covalent radii, which at a saddle can be a mere contact. Energies count from the surface before the step, with any arriving gas far away. An imaginary wavenumber is from DFT's curvature along a direction that the optimiser's model gave, so its size is a lower limit. Stiff vibrations are the harmonic ones above 1300 cm⁻¹, of the atoms around the reacting bonds alone. Atoms' moments are Hirshfeld's. Where a molecule has no bound empty level, its LUMO is a state of its box. A d band's centre is taken from 10 eV below the Fermi level to 5 eV above. The dipole is the whole cell's, and is positive where its positive end is on top.", "in_order": [{"state": "the surface before the step", "is": "a minimum", "bonded_neighbours_Å": {"Cu52": "8 Cu at 2.49 to 2.52", "Cu64": "8 Cu at 2.49 to 2.52"}, "bader_charges_e": {"Cu52": -0.02, "Cu64": -0.02}, "work_function_eV": 4.66, "d_band_centres_from_the_fermi_level_eV": {"Cu52": -2.52, "Cu64": -2.52}, "dipole_e_Å": 0.01}, {"state": "the arriving gas", "is": "a molecule of N₂H₄", "lengths_Å": {"N65–N66": 1.43}, "stiff_vibrations_per_cm": [1305, 1338, 1673, 1686, 3441, 3453, 3547, 3556], "bonded_neighbours_Å": {"N65": "H68 1.01, H67 1.02, N66 1.43", "N66": "H69 1.01, H70 1.02, N65 1.43"}, "bader_charges_e": {"N65": -0.69, "N66": -0.69}, "homo_lumo_gap_eV": {"r²SCAN+rVV10": 5.77}}, {"state": "the path's start", "is": "a minimum", "energy_eV": -1.22, "lengths_Å": {"N65–N66": 1.45, "N65–Cu64": 2.11, "N66–Cu52": 2.11}, "stiff_vibrations_per_cm": [1376, 1614, 1625, 3364, 3368, 3463, 3467], "bonded_neighbours_Å": {"Cu52": "N66 2.11, 8 Cu at 2.47 to 2.70", "Cu64": "N65 2.11, 8 Cu at 2.47 to 2.70", "N65": "H67 1.02, H68 1.02, N66 1.45, Cu64 2.11", "N66": "H70 1.02, H69 1.02, N65 1.45, Cu52 2.11"}, "bader_charges_e": {"Cu52": 0.15, "Cu64": 0.15, "N65": -0.73, "N66": -0.73, "sum over the atoms from the gas": 0.1}, "work_function_eV": 3.34, "dipole_e_Å": 0.75}, {"state": "the saddle", "is": "a saddle", "energy_eV": -0.36, "lengths_Å": {"N65–N66": 1.97, "N65–Cu64": 1.94, "N66–Cu52": 1.94}, "imaginary_wavenumber_per_cm": 539, "stiff_vibrations_per_cm": [1504, 1521, 3402, 3406, 3522, 3524], "bonded_neighbours_Å": {"Cu52": "N66 1.94, 8 Cu at 2.47 to 2.71", "Cu64": "N65 1.94, 8 Cu at 2.47 to 2.71", "N65": "H68 1.02, H67 1.02, Cu64 1.94", "N66": "H69 1.02, H70 1.02, Cu52 1.94"}, "bader_charges_e": {"Cu52": 0.23, "Cu64": 0.23, "N65": -0.88, "N66": -0.88, "sum over the atoms from the gas": -0.28}, "moments_muB": {"cell": 0.5, "Cu52": 0.01, "Cu64": 0.01, "N65": 0.2, "N66": 0.2}, "work_function_eV": 3.71, "dipole_e_Å": 0.53}, {"state": "the path's end", "is": "a minimum", "energy_eV": -2.81, "lengths_Å": {"N65–N66": 5.03, "N65–Cu64": 1.94, "N66–Cu52": 1.94}, "stiff_vibrations_per_cm": [1535, 1538, 3462, 3463, 3551, 3551], "bonded_neighbours_Å": {"Cu52": "N66 1.94, 8 Cu at 2.45 to 2.59", "Cu64": "N65 1.94, 8 Cu at 2.45 to 2.59", "N65": "H68 1.01, H67 1.01, Cu60 1.94, Cu64 1.94", "N66": "H69 1.01, H70 1.01, Cu56 1.94, Cu52 1.94"}, "bader_charges_e": {"Cu52": 0.23, "Cu64": 0.24, "N65": -1.18, "N66": -1.18, "sum over the atoms from the gas": -0.91}, "work_function_eV": 4.05, "dipole_e_Å": 0.33, "other_bonds_since_the_reactants": "Cu56–N66 and Cu60–N65 formed"}]}, "structures": {"about": "Positions in Å of the reacting groups and the atoms that hold them, with the vacuum along +z. The slab is periodic in its plane, so two bonded atoms may be printed a cell apart. The minima and saddles are r²SCAN+rVV10's.", "the path's start": "Cu52 5.12 2.54 11.43; Cu56 7.59 2.52 11.31; Cu60 -0.04 2.52 11.31; Cu64 2.43 2.50 11.43; N65 3.10 2.77 13.41; N66 4.45 2.26 13.41; H67 2.57 2.46 14.22; H68 3.17 3.79 13.43; H69 4.38 1.24 13.43; H70 4.98 2.58 14.22", "the saddle": "Cu52 5.13 2.52 11.46; Cu56 7.59 2.52 11.31; Cu60 -0.04 2.52 11.31; Cu64 2.42 2.52 11.46; N65 2.81 2.73 13.34; N66 4.74 2.30 13.34; H67 2.38 2.16 14.07; H68 2.89 3.68 13.70; H69 4.66 1.35 13.70; H70 5.17 2.87 14.07", "the path's end": "Cu52 5.00 2.52 11.45; Cu56 7.59 2.52 11.45; Cu60 -0.03 2.51 11.45; Cu64 2.55 2.52 11.45; N65 1.26 2.52 12.90; N66 6.29 2.52 12.90; H67 1.26 1.70 13.50; H68 1.26 3.34 13.50; H69 6.29 1.70 13.50; H70 6.29 3.34 13.50"}, "run_times": ["search for the step's paths with the learned potential PET-MAD and D3(BJ) (70 atoms): 1,948 s on 16 vCPUs (Intel Xeon).", "first guesses at the step's saddles with the learned potential PET-MAD and D3(BJ) (70 atoms): 137 s on 16 vCPUs (Intel Xeon).", "searches for saddles and their ends with a learned potential, and not DFT, 3 runs (70 atoms): 5 to 227 s each on one shared H100.", "turning groups about their bonds, with no energies: 2 s on 4 vCPUs (AMD EPYC).", "relaxations with a learned potential, and not DFT, 2 runs (70 atoms): 17 to 23 s each on one shared H100.", "checks of the proposed structures with the learned potential PET-MAD and D3(BJ), 2 runs (70 atoms): 19 to 57 s each on 8 vCPUs (AMD EPYC, Intel Xeon).", "r²SCAN+rVV10 relaxation in our DFT code, with the learned potential PET-MAD choosing the steps, 7 runs (64 to 70 atoms): 68 to 475 s each on 16 vCPUs (AMD EPYC, Intel Xeon).", "r²SCAN+rVV10 single point in our DFT code, with a search for lower electronic states, 10 runs (64 to 70 atoms): 351 to 1,738 s each on 16 vCPUs (AMD EPYC, Intel Xeon, Intel Xeon 6975P-C, Intel Xeon Platinum 8488C).", "r²SCAN+rVV10 relaxation of a molecule in our DFT code, with the learned potential PET-MAD choosing the steps (6 atoms): 12 s on 8 vCPUs (AMD EPYC).", "r²SCAN+rVV10 single point of a molecule in our DFT code, with a search for lower electronic states (6 atoms): 12 s on 8 vCPUs (AMD EPYC).", "r²SCAN+rVV10 search for saddles and their ends in our DFT code, with the learned potential PET-MAD choosing the steps (70 atoms): 3,514 s on 16 vCPUs (Intel Xeon).", "r²SCAN+rVV10 search for saddles and their ends in our DFT code, with the learned potential PET-MAD choosing the steps (70 atoms): 10,467 s on 32 vCPUs (Intel Xeon).", "r²SCAN+rVV10 single point in our DFT code, with a search for lower electronic states, 3 runs (70 atoms): 230 to 540 s each on 32 vCPUs (AMD EPYC, Intel Xeon).", "search for the lowest product with the learned potential PET-MAD and D3(BJ) (70 atoms): 303 s on 16 vCPUs (AMD EPYC).", "rev-vdW-DF2 single point of a molecule in our DFT code, with a search for lower electronic states (6 atoms): 9 s on 8 vCPUs (AMD EPYC).", "RPBE single point of a molecule in our DFT code, with a search for lower electronic states (6 atoms): 5 s on 8 vCPUs (AMD EPYC).", "rev-vdW-DF2 single point in our DFT code, with a search for lower electronic states (64 atoms): 190 s on 16 vCPUs (AMD EPYC).", "RPBE single point in our DFT code, with a search for lower electronic states (64 atoms): 183 s on 16 vCPUs (AMD EPYC).", "rev-vdW-DF2 single points on 3 structures in our DFT code, with a search for lower electronic states (70 atoms): 1,105 s on 32 vCPUs (Intel Xeon).", "RPBE single points on 3 structures in our DFT code, with a search for lower electronic states (70 atoms): 584 s on 32 vCPUs (AMD EPYC).", "r²SCAN+rVV10 force constants by finite differences in our DFT code, 3 runs (64 to 70 atoms): 233 to 1,965 s each on 16 vCPUs (AMD EPYC, Intel Xeon).", "r²SCAN+rVV10 force constants by finite differences in our DFT code (6 atoms): 61 s on 8 vCPUs (AMD EPYC).", "r²SCAN+rVV10 force constants by finite differences in our DFT code (70 atoms): 6,645 s on 32 vCPUs (Intel Xeon)."]}